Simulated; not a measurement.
{"material": "amorphous Sr₀.₆Si₀.₄O₁.₄ on Si", "family": "amorphous insulators on silicon, germanium and other cubic channels", "design": {"channel": "Si", "host": "Sr", "guest": "Si", "share": 0.4, "nitrogen": 0}, "what": "one periodic stack of amorphous Sr₀.₆Si₀.₄O₁.₄ and Si(001), with two interfaces", "formula": "Sr30O86Si108", "method": "A stack is periodic, with two abrupt interfaces on Si(001), and has no native oxide, interlayer, hydrogen or fixed charge. The insulator has just enough extra anions to take the electrons of the faces' cut bonds. The insulator was melted and quenched between the faces by the learned potential PET-MAD, with every mass set to 25 u, under restraints that keep the channel whole, its back bonds free of anions, the anions apart and the film unpolarised. Then r²SCAN relaxed it for up to about eight steps at one k-point, with the channel's inner planes held, and lined up the two sides by the potentials at their atoms. The insulator's edges are medians over 6 cells of the glass alone, which PET-MAD quenched and r²SCAN relaxed. They are from PBE0 with 1/ε∞ of exact exchange, in one snapshot of PET-MAD's zero-point and 300 K vibrations. The channel's edges are HSE06's at r²SCAN's lattice, with the valence edge raised as spin–orbit coupling raises r²SCAN's. The code is our DFT code, but for the channel's lattice and spin–orbit shift and the glass's ε∞, which are VASP's.", "check_against_measurements": {"summary": "This method failed its check, against internal photoemission from one group on 12 channels and photoemission from seven groups on silicon. Between channels, a change in the insulator's conduction edge over the channel's valence edge was 0.68 eV off (root mean square), where 0.5 was allowed and predicting no change gives 0.70. A change of insulator was 0.69 eV off for electrons, against 0.64, and 0.87 for holes, against 0.92. Without silica, both were about twice as far off as predicting no change. Against internal photoemission, the conduction edges of insulators other than silica lay 0.5 eV too low on silicon, on average, and 0.5 eV too high on germanium. Barriers for holes were 0.7 eV too high on average, and Al₂O₃'s and HfO₂'s on silicon 0.9 to 2.3 eV too high. Nine of the alloy channels weren't compared, SiGe among them. The channel's gap, which the barrier for electrons subtracts, is unchecked, as are the density, the permittivity and the bonds.", "properties": {}}, "caveats": ["The potential feels no long-range field, and it sets where the ions near the interface end up, and so the interface's dipole. Melting eight pairs again in r²SCAN moved their mean barriers by up to 0.7 eV, and the standard errors leave that out.", "A stack has a gap if r²SCAN gives it over 0.3 eV at its one k-point. The others are averaged in, and the mean is unsound if they are the majority.", "By our own rule, a cell is partly crystallised if its cations' strongest Bragg peak is over half a perfect crystal's. Glassy ones have 0.15 to 0.4 of it, and some lie between.", "The hybrid's gaps of these glasses can miss those of real films by about 2 eV either way. Silica's is 9.9 eV against a measured 8.9 (Afanas'ev and Stesmans, 2000)."], "this_stack": {"electron_barrier_ev": 1.932, "hole_barrier_ev": 3.324, "r2scan_gap_at_one_k_point_ev": 1.112}, "mean_of_all_stacks": {"electron_barrier_ev": 1.841, "hole_barrier_ev": 3.411, "percent_with_a_gap": 100.0}, "partly_crystallised": false, "strongest_bragg_peak_of_the_cations": 0.184, "mean_atom_of_the_channel_faces": {"bonds_to_insulator_anions": 2.0, "bonds_to_insulator_cations": 0.0, "bonds_along_the_face": 0.0, "share_with_under_four_bonds": 0.0}, "largest_force_left_ev_angstrom": 0.083, "quench_ps": 14.1, "structure_from_learned_potential": {"lattice_angstrom": [[10.88, 0.0, 0.0], [0.0, 10.88, 0.0], [0.0, 0.0, 34.307]], "sites_fractional": [["Si", 0.0222, 0.0179, 0.3965], ["Si", 0.2345, 0.2313, 0.3959], ["Si", 0.9779, 0.4787, 0.403], ["Si", 0.2813, 0.7632, 0.3938], ["Si", 0.4874, 0.9762, 0.3977], ["Si", 0.7704, 0.2667, 0.4013], ["Si", 0.5249, 0.5194, 0.3983], ["Si", 0.7302, 0.7304, 0.4024], ["Si", 0.1231, 0.3787, 0.3596], ["Si", 0.3801, 0.1228, 0.3582], ["Si", 0.1301, 0.8734, 0.3575], ["Si", 0.3864, 0.6225, 0.3552], ["Si", 0.6326, 0.3761, 0.3594], ["Si", 0.8758, 0.1263, 0.3591], ["Si", 0.6301, 0.8708, 0.3583], ["Si", 0.8737, 0.6231, 0.3614], ["Si", 0.0001, 0.2517, 0.3182], ["Si", 0.2521, 0.0012, 0.3173], ["Si", 0.9991, 0.7479, 0.3193], ["Si", 0.2502, 0.5004, 0.3182], ["Si", 0.5036, 0.2522, 0.319], ["Si", 0.7511, 0.0008, 0.3187], ["Si", 0.5049, 0.7525, 0.3164], ["Si", 0.7531, 0.5011, 0.3182], ["Si", 0.125, 0.125, 0.2775], ["Si", 0.375, 0.375, 0.2775], ["Si", 0.125, 0.625, 0.2775], ["Si", 0.375, 0.875, 0.2775], ["Si", 0.625, 0.125, 0.2775], ["Si", 0.875, 0.375, 0.2775], ["Si", 0.625, 0.625, 0.2775], ["Si", 0.875, 0.875, 0.2775], ["Si", 0.0, 0.0, 0.2378], ["Si", 0.25, 0.25, 0.2378], ["Si", 0.0, 0.5, 0.2378], ["Si", 0.25, 0.75, 0.2378], ["Si", 0.5, 0.0, 0.2378], ["Si", 0.75, 0.25, 0.2378], ["Si", 0.5, 0.5, 0.2378], ["Si", 0.75, 0.75, 0.2378], ["Si", 0.125, 0.375, 0.1982], ["Si", 0.375, 0.125, 0.1982], ["Si", 0.125, 0.875, 0.1982], ["Si", 0.375, 0.625, 0.1982], ["Si", 0.625, 0.375, 0.1982], ["Si", 0.875, 0.125, 0.1982], ["Si", 0.625, 0.875, 0.1982], ["Si", 0.875, 0.625, 0.1982], ["Si", 0.0, 0.25, 0.1586], ["Si", 0.25, 0.0, 0.1586], ["Si", 0.0, 0.75, 0.1586], ["Si", 0.25, 0.5, 0.1586], ["Si", 0.5, 0.25, 0.1586], ["Si", 0.75, 0.0, 0.1586], ["Si", 0.5, 0.75, 0.1586], ["Si", 0.75, 0.5, 0.1586], ["Si", 0.125, 0.125, 0.1189], ["Si", 0.375, 0.375, 0.1189], ["Si", 0.125, 0.625, 0.1189], ["Si", 0.375, 0.875, 0.1189], ["Si", 0.625, 0.125, 0.1189], ["Si", 0.875, 0.375, 0.1189], ["Si", 0.625, 0.625, 0.1189], ["Si", 0.875, 0.875, 0.1189], ["Si", 0.0019, 0.9983, 0.0813], ["Si", 0.2515, 0.2478, 0.0796], ["Si", 0.9993, 0.5021, 0.0782], ["Si", 0.2501, 0.7492, 0.0775], ["Si", 0.4972, 0.9997, 0.0786], ["Si", 0.7486, 0.2525, 0.0794], ["Si", 0.5001, 0.499, 0.0793], ["Si", 0.7508, 0.7502, 0.0801], ["Si", 0.1288, 0.3754, 0.0406], ["Si", 0.3674, 0.1181, 0.0379], ["Si", 0.1194, 0.877, 0.0394], ["Si", 0.3792, 0.623, 0.0384], ["Si", 0.6239, 0.374, 0.0385], ["Si", 0.879, 0.1255, 0.0437], ["Si", 0.6225, 0.8709, 0.0411], ["Si", 0.8764, 0.6319, 0.0386], ["Si", 0.0191, 0.2308, 0.0043], ["Si", 0.2155, 0.0169, 0.9973], ["Si", 0.9728, 0.7833, 0.9978], ["Si", 0.273, 0.475, 0.0003], ["Si", 0.4786, 0.2612, 0.001], ["Si", 0.7667, 0.9859, 0.0071], ["Si", 0.5208, 0.7333, 0.9985], ["Si", 0.7274, 0.5283, 0.0026], ["Sr", 0.9222, 0.2712, 0.6337], ["Sr", 0.0762, 0.4032, 0.7487], ["Si", 0.9862, 0.7965, 0.9078], ["O", 0.9612, 0.2161, 0.7711], ["Sr", 0.0557, 0.0606, 0.7097], ["O", 0.4856, 0.4599, 0.5769], ["O", 0.8459, 0.1305, 0.6854], ["O", 0.5284, 0.3217, 0.7837], ["O", 0.8934, 0.4491, 0.6908], ["O", 0.7081, 0.0645, 0.9716], ["O", 0.7408, 0.2694, 0.9324], ["O", 0.0915, 0.8721, 0.6136], ["O", 0.5076, 0.6749, 0.6444], ["Si", 0.2183, 0.1924, 0.8441], ["Si", 0.434, 0.0254, 0.5459], ["Si", 0.71, 0.1561, 0.7018], ["Sr", 0.4992, 0.9269, 0.6481], ["O", 0.4607, 0.4535, 0.4345], ["O", 0.8759, 0.946, 0.5342], ["O", 0.4787, 0.3367, 0.8625], ["Sr", 0.2005, 0.0666, 0.6024], ["O", 0.3589, 0.4636, 0.8085], ["Sr", 0.0097, 0.7638, 0.7524], ["O", 0.9763, 0.5498, 0.7952], ["Sr", 0.6833, 0.8813, 0.7538], ["O", 0.6283, 0.0768, 0.8999], ["O", 0.3861, 0.8386, 0.8674], ["O", 0.62, 0.6296, 0.4139], ["Sr", 0.9449, 0.7745, 0.5741], ["O", 0.1103, 0.9983, 0.5376], ["O", 0.6109, 0.7766, 0.8879], ["O", 0.1366, 0.2042, 0.6527], ["O", 0.7476, 0.5145, 0.8261], ["O", 0.7219, 0.2194, 0.4436], ["Si", 0.8539, 0.3639, 0.9392], ["Sr", 0.5671, 0.5645, 0.7752], ["Sr", 0.7609, 0.9239, 0.866], ["O", 0.9821, 0.9721, 0.4392], ["O", 0.973, 0.1282, 0.5833], ["O", 0.7364, 0.3919, 0.6164], ["O", 0.5838, 0.8546, 0.8161], ["Sr", 0.4287, 0.9859, 0.9169], ["Sr", 0.2669, 0.7229, 0.9321], ["O", 0.2252, 0.5193, 0.9589], ["O", 0.109, 0.762, 0.8835], ["O", 0.9251, 0.541, 0.5952], ["O", 0.2391, 0.895, 0.4823], ["O", 0.3288, 0.8975, 0.5535], ["Sr", 0.3251, 0.3602, 0.9119], ["O", 0.7909, 0.6942, 0.7728], ["O", 0.8722, 0.1124, 0.8357], ["O", 0.2752, 0.2724, 0.4398], ["O", 0.8635, 0.884, 0.9903], ["Si", 0.4307, 0.3321, 0.8189], ["Sr", 0.5339, 0.283, 0.6185], ["O", 0.8742, 0.3724, 0.4159], ["O", 0.3854, 0.8656, 0.4087], ["O", 0.6869, 0.3111, 0.7042], ["O", 0.1304, 0.7486, 0.5331], ["O", 0.2762, 0.9334, 0.66], ["O", 0.2606, 0.6746, 0.8108], ["O", 0.1175, 0.1307, 0.986], ["O", 0.5913, 0.1136, 0.6754], ["O", 0.4121, 0.6863, 0.7462], ["Sr", 0.4408, 0.1945, 0.7304], ["O", 0.6246, 0.626, 0.9859], ["O", 0.1293, 0.1242, 0.4055], ["O", 0.22, 0.8479, 0.7645], ["O", 0.9652, 0.9691, 0.7778], ["Sr", 0.1689, 0.1078, 0.4773], ["Sr", 0.7654, 0.9975, 0.4716], ["Sr", 0.0344, 0.7619, 0.4586], ["Sr", 0.0028, 0.1513, 0.8963], ["O", 0.2278, 0.6925, 0.6425], ["O", 0.2671, 0.107, 0.8792], ["Si", 0.7583, 0.4425, 0.7083], ["Sr", 0.2044, 0.8944, 0.834], ["Sr", 0.3768, 0.6588, 0.5837], ["O", 0.2851, 0.5557, 0.8785], ["O", 0.6138, 0.3914, 0.5116], ["O", 0.0277, 0.5258, 0.4449], ["O", 0.5202, 0.2049, 0.9574], ["Si", 0.83, 0.5617, 0.7902], ["O", 0.0255, 0.7526, 0.9543], ["O", 0.3697, 0.3109, 0.669], ["O", 0.6791, 0.1075, 0.746], ["O", 0.1826, 0.6162, 0.7393], ["O", 0.9493, 0.1638, 0.5062], ["O", 0.7856, 0.7875, 0.4418], ["O", 0.1109, 0.1057, 0.8229], ["Si", 0.3447, 0.5832, 0.8372], ["O", 0.6619, 0.7976, 0.6878], ["O", 0.5481, 0.965, 0.5235], ["Si", 0.2227, 0.2941, 0.679], ["Sr", 0.2579, 0.4929, 0.4562], ["O", 0.0667, 0.8181, 0.6873], ["Si", 0.9719, 0.1005, 0.8002], ["O", 0.495, 0.6209, 0.5211], ["Si", 0.6425, 0.6703, 0.6648], ["O", 0.4602, 0.7948, 0.9617], ["Sr", 0.8277, 0.355, 0.4921], ["O", 0.217, 0.2344, 0.7233], ["Si", 0.7774, 0.5244, 0.6002], ["Si", 0.2006, 0.8776, 0.527], ["O", 0.1543, 0.312, 0.8633], ["Sr", 0.7045, 0.5791, 0.892], ["O", 0.9519, 0.9402, 0.905], ["Si", 0.652, 0.1528, 0.9381], ["O", 0.4532, 0.0689, 0.5913], ["O", 0.3246, 0.2241, 0.8113], ["O", 0.361, 0.1288, 0.5208], ["O", 0.8782, 0.7089, 0.8918], ["O", 0.7764, 0.4582, 0.7563], ["Sr", 0.4991, 0.2406, 0.4683], ["O", 0.4862, 0.6378, 0.8395], ["O", 0.9564, 0.2874, 0.9643], ["Sr", 0.7424, 0.2654, 0.7982], ["O", 0.161, 0.4307, 0.6799], ["Sr", 0.0247, 0.5933, 0.658], ["Sr", 0.4631, 0.8117, 0.4795], ["Sr", 0.0495, 0.5371, 0.8638], ["Si", 0.1693, 0.8305, 0.652], ["Si", 0.2745, 0.7102, 0.7622], ["O", 0.9087, 0.4032, 0.8989], ["O", 0.7069, 0.5579, 0.5588], ["O", 0.3755, 0.3649, 0.9875], ["Si", 0.5709, 0.504, 0.5401], ["O", 0.2335, 0.6928, 0.4322], ["O", 0.794, 0.4801, 0.9622], ["O", 0.6544, 0.5498, 0.6967], ["O", 0.7498, 0.6412, 0.6319], ["Sr", 0.3464, 0.5677, 0.6865], ["Si", 0.9643, 0.0637, 0.5415], ["O", 0.5408, 0.0178, 0.4393], ["O", 0.2541, 0.9507, 0.9584], ["Si", 0.5169, 0.786, 0.852]]}, "structure_after_r2scan": {"lattice_angstrom": [[10.88, 0.0, 0.0], [0.0, 10.88, 0.0], [0.0, 0.0, 34.307]], "sites_fractional": [["Si", 0.0212, 0.0201, 0.3938], ["Si", 0.2324, 0.2341, 0.395], ["Si", 0.9806, 0.4767, 0.4009], ["Si", 0.2806, 0.7626, 0.3927], ["Si", 0.4867, 0.9771, 0.3964], ["Si", 0.7674, 0.2718, 0.3982], ["Si", 0.5245, 0.5169, 0.3957], ["Si", 0.7301, 0.7258, 0.3998], ["Si", 0.1228, 0.3776, 0.358], ["Si", 0.3806, 0.1261, 0.3583], ["Si", 0.1279, 0.8717, 0.3569], ["Si", 0.3846, 0.6221, 0.3543], ["Si", 0.6318, 0.3775, 0.3566], ["Si", 0.8739, 0.1277, 0.3577], ["Si", 0.6297, 0.8708, 0.3579], ["Si", 0.8748, 0.6208, 0.36], ["Si", 0.9999, 0.2516, 0.3172], ["Si", 0.2525, 0.0014, 0.3175], ["Si", 0.9984, 0.7473, 0.3184], ["Si", 0.2498, 0.5002, 0.3175], ["Si", 0.5029, 0.2518, 0.3178], ["Si", 0.7502, 0.0001, 0.318], ["Si", 0.5041, 0.7524, 0.316], ["Si", 0.7538, 0.5017, 0.3168], ["Si", 0.125, 0.125, 0.2775], ["Si", 0.375, 0.375, 0.2775], ["Si", 0.125, 0.625, 0.2775], ["Si", 0.375, 0.875, 0.2775], ["Si", 0.625, 0.125, 0.2775], ["Si", 0.875, 0.375, 0.2775], ["Si", 0.625, 0.625, 0.2775], ["Si", 0.875, 0.875, 0.2775], ["Si", 0.0, 0.0, 0.2378], ["Si", 0.25, 0.25, 0.2378], ["Si", 0.0, 0.5, 0.2378], ["Si", 0.25, 0.75, 0.2378], ["Si", 0.5, 0.0, 0.2378], ["Si", 0.75, 0.25, 0.2378], ["Si", 0.5, 0.5, 0.2378], ["Si", 0.75, 0.75, 0.2378], ["Si", 0.125, 0.375, 0.1982], ["Si", 0.375, 0.125, 0.1982], ["Si", 0.125, 0.875, 0.1982], ["Si", 0.375, 0.625, 0.1982], ["Si", 0.625, 0.375, 0.1982], ["Si", 0.875, 0.125, 0.1982], ["Si", 0.625, 0.875, 0.1982], ["Si", 0.875, 0.625, 0.1982], ["Si", 0.0, 0.25, 0.1586], ["Si", 0.25, 0.0, 0.1586], ["Si", 0.0, 0.75, 0.1586], ["Si", 0.25, 0.5, 0.1586], ["Si", 0.5, 0.25, 0.1586], ["Si", 0.75, 0.0, 0.1586], ["Si", 0.5, 0.75, 0.1586], ["Si", 0.75, 0.5, 0.1586], ["Si", 0.125, 0.125, 0.1189], ["Si", 0.375, 0.375, 0.1189], ["Si", 0.125, 0.625, 0.1189], ["Si", 0.375, 0.875, 0.1189], ["Si", 0.625, 0.125, 0.1189], ["Si", 0.875, 0.375, 0.1189], ["Si", 0.625, 0.625, 0.1189], ["Si", 0.875, 0.875, 0.1189], ["Si", 0.9991, 0.0007, 0.0802], ["Si", 0.2521, 0.2475, 0.0793], ["Si", 0.9985, 0.5028, 0.0781], ["Si", 0.2483, 0.7505, 0.0773], ["Si", 0.4963, 0.0005, 0.0783], ["Si", 0.7479, 0.2532, 0.0791], ["Si", 0.4975, 0.5012, 0.0794], ["Si", 0.7505, 0.7496, 0.0798], ["Si", 0.1291, 0.3766, 0.0408], ["Si", 0.368, 0.1192, 0.0364], ["Si", 0.1173, 0.8777, 0.0382], ["Si", 0.3768, 0.6248, 0.0379], ["Si", 0.621, 0.376, 0.0387], ["Si", 0.8756, 0.1284, 0.0413], ["Si", 0.6198, 0.8695, 0.0411], ["Si", 0.8748, 0.6307, 0.0371], ["Si", 0.0205, 0.2358, 0.0033], ["Si", 0.2127, 0.0196, 0.9964], ["Si", 0.9678, 0.7855, 0.9969], ["Si", 0.2709, 0.4763, 0.9999], ["Si", 0.4775, 0.2666, 1.0], ["Si", 0.7612, 0.9844, 0.0066], ["Si", 0.5172, 0.7347, 0.9974], ["Si", 0.7209, 0.5289, 0.002], ["Sr", 0.8703, 0.2786, 0.6307], ["Sr", 0.0303, 0.4115, 0.744], ["Si", 0.9767, 0.7979, 0.9063], ["O", 0.9275, 0.2215, 0.768], ["Sr", 0.0146, 0.0691, 0.7064], ["O", 0.4255, 0.4586, 0.5729], ["O", 0.8012, 0.1363, 0.6819], ["O", 0.5005, 0.3321, 0.7802], ["O", 0.8497, 0.456, 0.6845], ["O", 0.6912, 0.0508, 0.9706], ["O", 0.7606, 0.248, 0.9321], ["O", 0.0326, 0.8729, 0.6115], ["O", 0.4616, 0.6789, 0.6439], ["Si", 0.1949, 0.1933, 0.8393], ["Si", 0.3848, 0.0177, 0.5483], ["Si", 0.6668, 0.1638, 0.6994], ["Sr", 0.4448, 0.9343, 0.65], ["O", 0.4613, 0.4451, 0.431], ["O", 0.826, 0.9712, 0.5294], ["O", 0.4526, 0.3312, 0.8594], ["Sr", 0.1475, 0.0696, 0.6007], ["O", 0.3334, 0.4681, 0.8072], ["Sr", 0.9783, 0.7661, 0.7517], ["O", 0.9445, 0.5557, 0.7936], ["Sr", 0.6561, 0.8907, 0.7518], ["O", 0.6208, 0.0795, 0.8986], ["O", 0.3713, 0.841, 0.8673], ["O", 0.6208, 0.6252, 0.4119], ["Sr", 0.886, 0.7918, 0.5671], ["O", 0.0633, 0.0096, 0.5344], ["O", 0.5993, 0.7745, 0.8839], ["O", 0.089, 0.2151, 0.6491], ["O", 0.7174, 0.5116, 0.8239], ["O", 0.7069, 0.226, 0.4392], ["Si", 0.8527, 0.3645, 0.9389], ["Sr", 0.5366, 0.5687, 0.7719], ["Sr", 0.748, 0.9239, 0.8642], ["O", 0.9757, 0.9783, 0.4365], ["O", 0.9286, 0.1449, 0.5793], ["O", 0.6863, 0.4005, 0.6103], ["O", 0.5603, 0.8639, 0.8141], ["Sr", 0.42, 0.9908, 0.9151], ["Sr", 0.2572, 0.7254, 0.9322], ["O", 0.2189, 0.5214, 0.9588], ["O", 0.0991, 0.7607, 0.8822], ["O", 0.8651, 0.5582, 0.5859], ["O", 0.2045, 0.9035, 0.4818], ["O", 0.2677, 0.9022, 0.5559], ["Sr", 0.3026, 0.3607, 0.9105], ["O", 0.7566, 0.6956, 0.771], ["O", 0.8487, 0.1162, 0.8335], ["O", 0.2667, 0.2759, 0.4394], ["O", 0.8591, 0.886, 0.9884], ["Si", 0.4038, 0.3357, 0.816], ["Sr", 0.4836, 0.2847, 0.6146], ["O", 0.872, 0.3745, 0.4142], ["O", 0.3809, 0.8703, 0.4058], ["O", 0.6465, 0.3194, 0.7007], ["O", 0.072, 0.7619, 0.5277], ["O", 0.2157, 0.9418, 0.6584], ["O", 0.2336, 0.6759, 0.8111], ["O", 0.1169, 0.135, 0.9846], ["O", 0.5455, 0.1228, 0.6738], ["O", 0.3773, 0.6881, 0.7445], ["Sr", 0.4007, 0.2146, 0.7277], ["O", 0.6212, 0.6279, 0.9841], ["O", 0.1288, 0.1245, 0.4034], ["O", 0.1864, 0.8468, 0.7645], ["O", 0.9292, 0.9767, 0.7731], ["Sr", 0.1402, 0.1219, 0.4763], ["Sr", 0.7625, 0.0012, 0.4612], ["Sr", 0.0288, 0.7595, 0.4526], ["Sr", 0.9807, 0.1554, 0.8933], ["O", 0.183, 0.7006, 0.638], ["O", 0.2463, 0.1029, 0.8727], ["Si", 0.7197, 0.4492, 0.7055], ["Sr", 0.1873, 0.8996, 0.8347], ["Sr", 0.3379, 0.6682, 0.5823], ["O", 0.2707, 0.5565, 0.8781], ["O", 0.5741, 0.3876, 0.5115], ["O", 0.0364, 0.5267, 0.4415], ["O", 0.5262, 0.2164, 0.9562], ["Si", 0.7982, 0.5639, 0.7885], ["O", 0.0161, 0.7553, 0.9525], ["O", 0.3234, 0.3232, 0.6647], ["O", 0.6406, 0.1168, 0.7438], ["O", 0.1496, 0.6155, 0.74], ["O", 0.9193, 0.1809, 0.5017], ["O", 0.7906, 0.7823, 0.4386], ["O", 0.0856, 0.1094, 0.8174], ["Si", 0.324, 0.587, 0.8363], ["O", 0.6172, 0.8049, 0.686], ["O", 0.4947, 0.9368, 0.5315], ["Si", 0.1766, 0.3054, 0.6747], ["Sr", 0.2715, 0.4997, 0.4605], ["O", 0.0179, 0.8111, 0.6849], ["Si", 0.9438, 0.1053, 0.7968], ["O", 0.4287, 0.6022, 0.513], ["Si", 0.5974, 0.6767, 0.6638], ["O", 0.4556, 0.7946, 0.9602], ["Sr", 0.7931, 0.3629, 0.4893], ["O", 0.1739, 0.2466, 0.7191], ["Si", 0.72, 0.5365, 0.5953], ["Si", 0.1509, 0.8864, 0.5249], ["O", 0.134, 0.312, 0.8599], ["Sr", 0.6958, 0.5811, 0.892], ["O", 0.9437, 0.9417, 0.9012], ["Si", 0.651, 0.1492, 0.9377], ["O", 0.3971, 0.0704, 0.593], ["O", 0.2987, 0.2284, 0.8058], ["O", 0.3308, 0.1222, 0.5191], ["O", 0.8675, 0.7121, 0.8895], ["O", 0.7496, 0.4615, 0.753], ["Sr", 0.4803, 0.2319, 0.466], ["O", 0.4638, 0.644, 0.8358], ["O", 0.9663, 0.3033, 0.9633], ["Sr", 0.7104, 0.2686, 0.7976], ["O", 0.1136, 0.4417, 0.6749], ["Sr", 0.9736, 0.6008, 0.6492], ["Sr", 0.4234, 0.8168, 0.478], ["Sr", 0.0351, 0.5421, 0.8609], ["Si", 0.116, 0.8333, 0.6491], ["Si", 0.2421, 0.7097, 0.7626], ["O", 0.8961, 0.4099, 0.8975], ["O", 0.6351, 0.5759, 0.5571], ["O", 0.3732, 0.3675, 0.9853], ["Si", 0.5142, 0.5, 0.5367], ["O", 0.2447, 0.698, 0.4335], ["O", 0.7774, 0.4727, 0.9608], ["O", 0.6152, 0.5572, 0.6957], ["O", 0.7005, 0.6465, 0.6298], ["Sr", 0.2973, 0.5751, 0.6845], ["Si", 0.9219, 0.0815, 0.5373], ["O", 0.5349, 0.0134, 0.4396], ["O", 0.2491, 0.9556, 0.9565], ["Si", 0.4995, 0.789, 0.8498]]}, "definitions": "The barrier for holes is the channel's valence edge less the insulator's, and that for electrons is the insulator's conduction edge less the channel's. By our own rule, the glass's valence edge passes over one filled level for every 20 anions, which in oxides usually puts it 0.2 to 0.7 eV under the highest, and with nitrogen can put it further. Its conduction edge passes over up to as many empty levels that are spread over fewer than ten atoms.", "run_times": ["r²SCAN and HSE06 on the channel's crystal in our DFT code (8 atoms): 26 s on 16 vCPUs (Intel Xeon).", "melt, quench and vibrations of the glass with PET-MAD, 6 runs (108 atoms): 1,565 to 3,192 s each on 4 vCPUs (AMD EPYC).", "r²SCAN relaxation of the glass in our DFT code, 6 runs (108 atoms): 127 to 496 s each on 16 vCPUs (AMD EPYC, Intel Xeon).", "levels of the glass in our DFT code, once with HSE06 and twice with dielectric-dependent PBE0, 6 runs (108 atoms): 203 to 370 s each on 16 vCPUs (AMD EPYC, Intel Xeon).", "melt and quench of the insulator on the channel with PET-MAD, 10 runs (224 atoms): 616 to 2,102 s each on 16 vCPUs (AMD EPYC, Intel Xeon).", "r²SCAN relaxation of the stack in our DFT code, 10 runs (224 atoms): 123 to 232 s each on 16 vCPUs (AMD EPYC, Intel Xeon)."]}